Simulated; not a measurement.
{"formula": "NiSe3O9", "space_group": "Cc", "property": "Bader charges", "method": {"name": "r²SCAN+U (U = 2.4 eV on Ni), with Bader's analysis of the density", "program": "our DFT code", "known_error": "In our tests on over 100 crystals, our DFT code's and VASP's mean charges of an element differed by 0.01 e in the median, and by about 0.3 e at most, in perchlorates, where our DFT code's match a calculation with all the electrons."}, "notes": ["Sites are numbered by element in the order of the structure's list, and are given only where an element's atoms differ by 0.05 e or more.", "A Bader charge is not an oxidation state: in a salt it's usually smaller, and in an alloy it also counts how the atoms share the space.", "Our own script averages the atoms' charges, and gives any maximum of the density on a bond between two like atoms of a non-metal or metalloid to those atoms.", "The remaining notes are on the crystal's structure and ground state.", "In our tests on oxides of divalent Mn or Ni, the gap in r²SCAN with a U was mostly too narrow, by up to 1.8 eV.", "r²SCAN+U can choose the wrong magnetic order, or give one to a crystal that really has none."], "values": {"mean_charges_e": {"Ni": 1.46, "Se": 2.64, "O": -1.04}, "charges_of_unlike_sites_e": {"Se1": 2.9, "Se2": 2.95, "Se3": 2.08, "O1": -1.08, "O2": -1.04, "O3": -1.03, "O4": -1.06, "O5": -0.99, "O6": -1.01, "O7": -1.06, "O8": -1.06, "O9": -1.06}, "mean_basin_volumes_Å3": {"Ni": 8.9, "Se": 11.1, "O": 15.8}}, "structure": {"cell": {"a": 13.826, "b": 6.294, "c": 9.906, "beta": 120.07}, "sites": [["Ni", "4a", 0, 0.2352, 0], ["Se", "4a", 0.1048, 0.1112, 0.77], ["Se", "4a", 0.2433, 0.4972, 0.739], ["Se", "4a", 0.3961, 0.0584, 0.7139], ["O", "4a", 0.0001, 0.1622, 0.7991], ["O", "4a", 0.06, 0.0614, 0.5872], ["O", "4a", 0.1545, 0.3847, 0.7975], ["O", "4a", 0.1686, 0.3254, 0.1095], ["O", "4a", 0.2071, 0.0263, 0.3956], ["O", "4a", 0.2764, 0.3045, 0.656], ["O", "4a", 0.3433, 0.4073, 0.3995], ["O", "4a", 0.4487, 0.0337, 0.9029], ["O", "4a", 0.4868, 0.1997, 0.6913]], "relaxed_in": "r²SCAN+U (U = 2.4 eV on Ni)", "starting_structure": "a calculated one from the Alexandria database"}, "ground_state": {"method": "r²SCAN+U", "program": "our DFT code", "energy_above_hull_meV_per_atom": 59, "magnetic_order": "antiferromagnetic"}, "run_times": {"this_property": ["Our DFT code, r²SCAN+U single point with Bader charges (26 atoms, 144 k-points, spin-polarised): 1.9 min on 16 vCPUs (AMD EPYC)."]}}